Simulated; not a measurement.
{"formula": "NaBiVCl6", "space_group": "P-31c", "property": "refractive index and optical absorption", "method": {"name": "r²SCAN+U+rVV10 by independent particles, moved to HSE06's gap, without excitons, local fields, phonons or spin–orbit coupling", "program": "dft", "known_error": "We have no test on magnets, and in our tests on 54 other crystals with direct gaps over 1.2 eV, it missed the refractive index measured below the gap by 3% on average."}, "notes": ["In a magnet one shift for all transitions is crude, and those within an ion's own shell, which colour many such crystals, are missing. If p, d or f levels of Bi form a band edge, spin–orbit coupling mixes them, which can brighten a weak or forbidden transition, though not one that parity forbids, and can shrink the spread between polarisations.", "The onsets share the error of HSE06's gap. In our tests on 44 magnetic insulators of 3d metals, HSE06 missed the measured gap, mostly an edge of absorption, by 0.7 eV on average, and was usually too wide.", "The remaining notes are on the crystal's structure and ground state.", "In our tests on five chlorides and bromides, the gap in r²SCAN with a U was up to 1.5 eV too narrow.", "With spin–orbit coupling a gap in r²SCAN+U+rVV10 is usually too narrow, so it needn't be nearer the real one than the gap without.", "r²SCAN+U+rVV10 can choose the wrong magnetic order, or give one to a crystal that really has none."], "caution": "Some of these results are doubtful; see the notes after them.", "values": {"refractive_index_at_long_wavelengths": 1.92, "electronic_permittivity": 3.69, "refractive_index_at_589_nm": 1.98, "refractive_index_at_589_nm_by_polarisation": {"across c": 2.0, "along c": 1.93}, "birefringence_at_long_wavelengths": 0.064, "birefringence_at_589_nm": 0.073, "abbe_number": 22, "onset_of_direct_absorption_at_1_per_μm_eV": 3.33, "onset_above_band_gap_eV": 0.24, "onset_of_direct_absorption_at_10_per_μm_eV": 3.85, "direct_absorption_at_589_nm_per_μm": 0, "efficiency_of_an_ideal_solar_cell_0.5_μm_thick_by_direct_absorption_percent": 1.9}, "structure": {"cell": {"a": 6.658, "c": 11.971}, "sites": [["Na", "2b", 0, 0, 0], ["Bi", "2c", "1/3", "2/3", 0.25], ["V", "2d", "2/3", "1/3", 0.25], ["Cl", "12i", 0.0251, 0.3634, 0.6283]], "relaxed_in": "r²SCAN+U+rVV10 (U = 1 eV on V)", "starting_structure": "a calculated one from the Alexandria database"}, "ground_state": {"method": "r²SCAN+U+rVV10", "program": "dft", "energy_above_hull_meV_per_atom": 7, "magnetic_order": "ferromagnetic", "kind_of_order_is_decided_in_this_method": false}, "notes_on_the_results": {"notes": ["Every transition is moved up by 0.69 eV, which makes the least direct gap 3.09 eV, as in HSE06. That is also its band gap.", "The transition across r²SCAN+U+rVV10's least direct gap, at Γ, is weak: its Kane energy 2|p|²/m is 0.03 eV, as a mean over polarisations (0.00 across c and 0.08 along c). The first transition at that point whose mean Kane energy is 1 eV or more lies 2.17 eV higher.", "Some polarisation reaches 1 per μm at 3.27 eV, and at 3.36 eV all of them do, a spread of 0.09 eV. By axis, it is first reached at 3.36 eV across c and 3.27 eV along c.", "Up to 10 eV, the mean ε₂, smoothed by 0.1 eV, has peaks of 0.80 at 3.8 eV, 7.0 at 5.7 eV and 6.5 at 7.1 eV.", "Sunlight (AM1.5G) offers 1.4 mA/cm² above the band gap of 3.09 eV, of which a film 500 nm thick on a mirror, with no reflection at its front, absorbs 0.8. With only the radiative loss of a perfect absorber with that gap, a film's efficiency would be 1.9%.", "Spin–orbit coupling, which is left out, narrows the band gap by an estimated 0.89 eV, and may move the onsets by as much. The Abbe number would be lower, with the edge so near to blue light. A solar cell's efficiency could be far from this one.", "The remaining notes are on the crystal's structure and ground state.", "The magnetic order is undecided, since the lowest states are too close to rank with confidence.", "The gap depends on the order: in r²SCAN+U+rVV10 and on the same k-points, another state, with opposed spins and no net moment, has a gap that is 0.07 eV wider."]}, "run_times": {"this_property": ["HSE06 single point (18 atoms, 32 k-points, spin-polarised): 38 s on 16 vCPUs (Intel Xeon).", "r²SCAN+U+rVV10 single point with independent-particle optics (18 atoms, 144 k-points, 176 bands, k·p interpolation between the k-points, spin-polarised): 73 s on 16 vCPUs (Intel Xeon).", "r²SCAN+U+rVV10 single point with independent-particle optics (18 atoms, 144 k-points, 1 k-point for the optics, 42 empty bands, spin-polarised): 84 s on 16 vCPUs (Intel Xeon).", "Together these used 52 vCPU-minutes."]}}